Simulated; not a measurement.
{"series": "Ru through graphene with no defect, under biaxial tension", "what_changes": "the strain", "about": "These values are gathered from the members' own records, and the series may have further members that aren't given here. A pair of members is compared in the methods that have both. The methods disagree on it if two put it in opposite orders, each by more than any stated margin, and it's otherwise too close to tell if one is within that margin. Signs are counted likewise. A percentage is null where the mean size is within the margin. Agreement between methods doesn't show that they're right.", "quantities": [{"quantity": "the barrier for one neutral atom to pass through, from where it lands on the upper face (0 where it falls into the opening; a low one can hide a deep trap, as it leaves out the energy to get away), in eV", "methods_and_checks": ["Plane-wave PAW DFT in our DFT code, on a neutral, free-standing sheet. r²SCAN+rVV10 (in TaS₂ and NbS₂, rev-vdW-DF2) relaxed the minima and paths, which the learned potential PET-MAD-S 1.6 proposed, and the other functionals are single points at its structures. The barriers are unchecked, as we found no measured one for a metal's passage through a known opening. Against related measurements, mostly on supported sheets or bulk crystals, r²SCAN+rVV10 missed two of our marks. Taking a top under the free atom's energy plus 0.3 eV as passable, it gave 4 of 5 reported outcomes (3 of them inferred with DFT's help), but not the only one that was blocked, Au at bilayer silica. For K on graphene it gave a binding 46% (0.46 eV) stronger, and a height just over 7% lower, than those on graphite, against marks of 25% and 7%. It met our marks on 6 bond lengths in graphene's holes (1.2% off on average; 4 are EXAFS fits of N-doped carbon powders) and on adatoms' sites and magnetism (5 of 6 right, but not Co's site). The search can miss a lower path or minimum. A second one, with other random starts and twice the effort, moved 5 of 58 random cases' barriers by over 0.1 eV: one down by 0.4 eV (53%), and four up by 8 to 14%. Another learned potential led DFT to a barrier over 0.1 eV lower in 2 of 27 (by 4 to 5%), and to such a deeper minimum in 1 of 28 (by 7% of its binding). Cells about twice as large moved 10 barriers by 0.05 eV on average (1.5% of their mean, but 45% of the smallest), and their binding energies by up to 7%, though the cases that depend most on the k-mesh weren't among them. In 4 cases VASP, on the same structures, differed by up to 0.02 eV in the barrier (at most 8%) and up to 0.13 eV in the binding energy (29% of that one)."], "members": [{"member": "0%", "r²SCAN+rVV10": 7.67, "HSE06+rVV10": 8.49, "rev-vdW-DF2": 7.3, "RPBE": 7.24}, {"member": "2%", "note": "In r²SCAN+rVV10 the cell's moment is 2 μB at the upper landing and 0 at the top, so the barrier assumes that the spin changes freely on the way. The program couldn't confirm that the top is a first-order saddle.", "r²SCAN+rVV10": 7.46, "HSE06+rVV10": 8.24, "rev-vdW-DF2": 7.0, "RPBE": 7.15}, {"member": "4%", "note": "In r²SCAN+rVV10 the cell's moment is 2 μB at the upper landing and 0 at the top, so the barrier assumes that the spin changes freely on the way.", "r²SCAN+rVV10": 6.37, "HSE06+rVV10": 6.68, "rev-vdW-DF2": 6.26, "RPBE": 6.85}, {"member": "6%", "r²SCAN+rVV10": 3.36, "HSE06+rVV10": 3.39, "rev-vdW-DF2": 3.57, "RPBE": 4.28}], "agreement": {"margin": 0.1, "all methods": {"on_each_member's_sign": {"agree": 4, "disagree": 0}, "on_each_pair's_order": {"agree": 5, "disagree": 0, "too_close_to_tell": 1}}, "HSE06+rVV10 against r²SCAN+rVV10": {"on_each_member's_sign": {"agree": 4, "disagree": 0}, "on_each_pair's_order": {"agree": 6, "disagree": 0}, "mean_difference": 0.485, "mean_absolute_difference_as_percent_of_the_mean_size": 7.8, "mean_absolute_difference_in_changes_between_members_as_percent_of_their_mean_size": 20.3}, "rev-vdW-DF2 against r²SCAN+rVV10": {"on_each_member's_sign": {"agree": 4, "disagree": 0}, "on_each_pair's_order": {"agree": 6, "disagree": 0}, "mean_difference": -0.183, "mean_absolute_difference_as_percent_of_the_mean_size": 4.6, "mean_absolute_difference_in_changes_between_members_as_percent_of_their_mean_size": 16.2}, "RPBE against r²SCAN+rVV10": {"on_each_member's_sign": {"agree": 4, "disagree": 0}, "on_each_pair's_order": {"agree": 5, "disagree": 0, "too_close_to_tell": 1}, "mean_difference": 0.165, "mean_absolute_difference_as_percent_of_the_mean_size": 8.6, "mean_absolute_difference_in_changes_between_members_as_percent_of_their_mean_size": 34.5}}}, {"quantity": "the atom's binding energy in the deepest minimum that was found at the opening with the sheet's atoms in their places, from the free atom (positive where it binds), in eV", "methods_and_checks": ["Plane-wave PAW DFT in our DFT code, on a neutral, free-standing sheet. r²SCAN+rVV10 (in TaS₂ and NbS₂, rev-vdW-DF2) relaxed the minima and paths, which the learned potential PET-MAD-S 1.6 proposed, and the other functionals are single points at its structures. The barriers are unchecked, as we found no measured one for a metal's passage through a known opening. Against related measurements, mostly on supported sheets or bulk crystals, r²SCAN+rVV10 missed two of our marks. Taking a top under the free atom's energy plus 0.3 eV as passable, it gave 4 of 5 reported outcomes (3 of them inferred with DFT's help), but not the only one that was blocked, Au at bilayer silica. For K on graphene it gave a binding 46% (0.46 eV) stronger, and a height just over 7% lower, than those on graphite, against marks of 25% and 7%. It met our marks on 6 bond lengths in graphene's holes (1.2% off on average; 4 are EXAFS fits of N-doped carbon powders) and on adatoms' sites and magnetism (5 of 6 right, but not Co's site). The search can miss a lower path or minimum. A second one, with other random starts and twice the effort, moved 5 of 58 random cases' barriers by over 0.1 eV: one down by 0.4 eV (53%), and four up by 8 to 14%. Another learned potential led DFT to a barrier over 0.1 eV lower in 2 of 27 (by 4 to 5%), and to such a deeper minimum in 1 of 28 (by 7% of its binding). Cells about twice as large moved 10 barriers by 0.05 eV on average (1.5% of their mean, but 45% of the smallest), and their binding energies by up to 7%, though the cases that depend most on the k-mesh weren't among them. In 4 cases VASP, on the same structures, differed by up to 0.02 eV in the barrier (at most 8%) and up to 0.13 eV in the binding energy (29% of that one)."], "members": [{"member": "0%", "r²SCAN+rVV10": 1.44, "HSE06+rVV10": 1.36, "rev-vdW-DF2": 1.83, "RPBE": 0.92}, {"member": "2%", "note": "The program couldn't confirm that the top is a first-order saddle.", "r²SCAN+rVV10": 1.7, "HSE06+rVV10": 1.62, "rev-vdW-DF2": 2.07, "RPBE": 1.17}, {"member": "4%", "r²SCAN+rVV10": 1.96, "HSE06+rVV10": 1.87, "rev-vdW-DF2": 2.31, "RPBE": 1.43}, {"member": "6%", "r²SCAN+rVV10": 2.22, "HSE06+rVV10": 2.13, "rev-vdW-DF2": 2.55, "RPBE": 1.68}], "agreement": {"margin": 0.1, "all methods": {"on_each_member's_sign": {"agree": 4, "disagree": 0}, "on_each_pair's_order": {"agree": 6, "disagree": 0}}, "HSE06+rVV10 against r²SCAN+rVV10": {"on_each_member's_sign": {"agree": 4, "disagree": 0}, "on_each_pair's_order": {"agree": 6, "disagree": 0}, "mean_difference": -0.085, "mean_absolute_difference_as_percent_of_the_mean_size": 4.6, "mean_absolute_difference_in_changes_between_members_as_percent_of_their_mean_size": 1.5}, "rev-vdW-DF2 against r²SCAN+rVV10": {"on_each_member's_sign": {"agree": 4, "disagree": 0}, "on_each_pair's_order": {"agree": 6, "disagree": 0}, "mean_difference": 0.36, "mean_absolute_difference_as_percent_of_the_mean_size": 19.7, "mean_absolute_difference_in_changes_between_members_as_percent_of_their_mean_size": 7.7}, "RPBE against r²SCAN+rVV10": {"on_each_member's_sign": {"agree": 4, "disagree": 0}, "on_each_pair's_order": {"agree": 6, "disagree": 0}, "mean_difference": -0.53, "mean_absolute_difference_as_percent_of_the_mean_size": 29.0, "mean_absolute_difference_in_changes_between_members_as_percent_of_their_mean_size": 2.3}}}]}